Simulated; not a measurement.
{"material": "Li(110) on LaScO₃(100) (orthorhombic perovskite structure)", "family": "metal films on oxides and halides", "design": {"metal": "Li(110)", "substrate": "LaScO3(100)"}, "interface": "Li(110) on LaScO₃(100) (orthorhombic perovskite structure)", "metal_structure": "bcc", "model": "A clean film on a clean face, at 0 K. It is strained to a common cell with at least six of its atoms to a layer, and never to a smaller one or a multiple of that, even where the two lattices match, so it usually meets the face at many different sites. The work of adhesion is the work to part them, or twice the metal's surface energy if that is less. The contact angle follows from it by the Young–Dupré equation.", "method": "r²SCAN+rVV10 with PAW at 450 eV, in the DFT code. The learned potential PET-MAD searched for the face's reconstruction and the film's placing, and DFT relaxed the lowest that it found, with the ceramic's lower half held and the film's outer layers rigid. There is no dipole correction. Each material's crystal and surface energy, and an insulator's band edges, were calculated once beforehand, and aren't among this design's timed runs.", "check_against_measurements": {"summary": "The work of adhesion was compared with published wetting, mostly read at second hand (Harding 1970, Ogino 1973, Li 1992, Gladkikh 2015, and others). Nearly all is of liquid drops, whose works were divided by 0.78, the median ratio of the liquids' measured tensions to the calculated surface energies. On 46 pairs, changes were 0.73 J/m² off, against 0.84 for predicting none, but changes of substrate alone were no better than predicting none, and Fe, Co and Ni on silica came out about 1 J/m² too low. So the least change is supported only for a change of metal. A single contact angle, fitted to all pairs, does better, at 0.60. Pairs that reacted in the laboratory were left out, though some are allowed here, such as Ti on MgO. The angle was not scored, and the height and the barrier are unchecked. Three pairs that were found later, on Y₂O₃ and BaTiO₃, were missed by 0.4 to 0.6 J/m², and leave those figures nearly as they are. Only 16 of the listed crystals were compared, so the rest are unchecked, as are films of Sb, Bi and compounds.", "properties": {"work of adhesion": {"bar": "missed, with an error in a change of 0.73 J/m² where at most 0.45 was allowed, and 73% of signs right where 80% were needed", "least_change_taken_as_resolved": "0.8 J/m²"}}, "failed": {"a work of adhesion's change between two substrates": "an error in a change of 0.68 J/m², against a bar of 0.45 and 0.60 for predicting no change"}}, "caution": "Some of these results are doubtful; see the notes after them.", "work_of_adhesion_J_per_m2": 1.1, "work_to_part_J_per_m2": 1.14, "work_to_part_before_sides_relax_J_per_m2": 1.86, "work_to_part_by_PET_MAD_J_per_m2": 1.05, "given_back_as_sides_relax_J_per_m2": {"film": 0.26, "ceramic": 0.46}, "contact_angle_degrees": 0, "metal_surface_energy_J_per_m2": 0.55, "ceramic_surface_energy_mean_of_both_faces_J_per_m2": 1.45, "first_layer_above_highest_ceramic_atom_angstrom": 1.44, "first_layer_to_nearest_ceramic_atom": {"Li–O": {"least_angstrom": 1.83, "mean_angstrom": 2.31, "film_atoms": 11, "film_atoms_near_the_least": 9, "near_means_within_angstrom": 0.35}, "Li–La": {"least_angstrom": 3.11, "mean_angstrom": 3.4, "film_atoms": 11, "film_atoms_near_the_least": 6, "near_means_within_angstrom": 0.35}, "Li–Sc": {"least_angstrom": 2.83, "mean_angstrom": 3.37, "film_atoms": 11, "film_atoms_near_the_least": 5, "near_means_within_angstrom": 0.35}}, "in_the_top_angstrom_of_a_cell_of_the_bare_face": "4 O, 1 La and 2 Sc", "area_angstrom2": 91.4, "film_principal_strains": [-0.0093, -0.0167], "angle_as_laid_between_film_shortest_in_plane_bond_and_face_shortest_repeat_degrees": 29.7, "k_mesh": [5, 2, 1], "electron_barrier_with_HSE06_edges_eV": 1.21, "ceramic_HSE06_gap_on_its_mesh_eV": 5.86, "barrier_range_over_the_middle_atoms_eV": 0.19, "barrier_definition": "The bulk's HSE06 conduction edge, lined up on the electrostatic potential at the slab's middle atoms, less the slab's r²SCAN+rVV10 Fermi level. The range is the span of those atoms' line-ups. That span is between single sites of a thin, relaxed slab, and isn't the mean's error. In 173 test designs the innermost atoms alone moved the mean by at most about 0.25 eV.", "bulk_HSE06_and_r2SCAN_edges_seconds_on_16_CPUs": 309, "crystals": ["LaScO₃ is indexed in Pnma, with a = 5.776 Å, b = 8.071 Å, c = 5.665 Å, as DFT relaxed it. It started from the Crystallography Open Database's entry 1532823, which PET-MAD relaxed first."], "structure_relaxed_by_PET_MAD": {"cell_angstrom": [[0.0, 5.665, 0.0], [-16.143, 0.0, 0.0], [0.0, 0.0, 30.74]], "elements": ["O", "O", "O", "O", "La", "La", "O", "O", "Sc", "Sc", "Sc", "Sc", "O", "O", "La", "La", "O", "O", "O", "O", "O", "O", "O", "O", "La", "La", "O", "O", "Sc", "Sc", "Sc", "Sc", "O", "O", "La", "La", "O", "O", "O", "O", "O", "O", "O", "O", "La", "La", "O", "O", "Sc", "Sc", "Sc", "Sc", "O", "O", "La", "La", "O", "O", "O", "O", "O", "O", "O", "O", "La", "La", "O", "O", "Sc", "Sc", "Sc", "Sc", "O", "O", "La", "La", "O", "O", "O", "O", "Li", "Li", "Li", "Li", "Li", "Li", "Li", "Li", "Li", "Li", "Li", "Li", "Li", "Li", "Li", "Li", "Li", "Li", "Li", "Li", "Li", "Li", "Li", "Li", "Li", "Li", "Li", "Li", "Li", "Li", "Li", "Li", "Li", "Li", "Li", "Li", "Li", "Li", "Li", "Li", "Li", "Li", "Li", "Li"], "positions_angstrom": [[-4.155, 0.891, 5.501], [-12.227, 0.891, 5.501], [-7.952, 0.891, 5.5], [-16.024, 0.891, 5.5], [-2.018, 0.109, 6.211], [-10.09, 0.109, 6.211], [-6.054, 3.338, 6.114], [-14.126, 3.338, 6.114], [-16.042, 2.668, 6.434], [-7.97, 2.668, 6.434], [-4.138, 2.668, 6.433], [-12.209, 2.668, 6.433], [-2.018, 2.457, 6.499], [-10.09, 2.457, 6.499], [-6.055, 5.635, 6.536], [-14.126, 5.635, 6.536], [-3.653, 4.466, 7.526], [-11.725, 4.466, 7.526], [-0.382, 4.466, 7.526], [-8.454, 4.466, 7.526], [-4.447, 1.719, 8.154], [-12.518, 1.719, 8.154], [-7.659, 1.718, 8.153], [-15.73, 1.718, 8.153], [-2.019, 2.933, 8.971], [-10.09, 2.933, 8.971], [-6.054, 5.099, 9.076], [-14.125, 5.099, 9.076], [-16.12, 5.636, 9.234], [-8.049, 5.636, 9.234], [-4.059, 5.636, 9.233], [-12.13, 5.636, 9.233], [-2.018, 0.529, 9.326], [-10.09, 0.529, 9.326], [-6.054, 2.774, 9.602], [-14.125, 2.774, 9.602], [-3.618, 3.99, 10.446], [-11.69, 3.99, 10.446], [-0.418, 3.99, 10.446], [-8.489, 3.99, 10.446], [-4.419, 1.145, 11.031], [-12.494, 1.138, 11.017], [-7.681, 1.136, 11.04], [-15.765, 1.147, 11.007], [-2.019, 5.624, 11.807], [-10.084, 5.609, 11.809], [-6.055, 3.351, 12.112], [-14.124, 3.339, 12.105], [-0.042, 2.835, 12.149], [-8.1, 2.835, 12.166], [-3.997, 2.84, 12.17], [-12.077, 2.825, 12.15], [-2.022, 2.282, 12.381], [-10.086, 2.27, 12.34], [-6.042, 0.074, 12.412], [-14.144, 0.07, 12.365], [-3.58, 4.545, 13.37], [-11.635, 4.505, 13.37], [-0.449, 4.557, 13.308], [-8.536, 4.53, 13.382], [-4.376, 1.713, 13.962], [-12.409, 1.705, 13.945], [-7.776, 1.736, 13.992], [-15.796, 1.686, 13.904], [-1.989, 2.897, 14.806], [-10.104, 2.857, 14.742], [-6.072, 5.208, 14.801], [-14.111, 5.212, 14.757], [-0.037, 5.602, 15.017], [-8.146, 5.633, 15.07], [-3.956, 5.635, 15.063], [-12.061, 5.615, 15.021], [-1.981, 0.563, 15.459], [-10.12, 0.56, 15.444], [-6.027, 2.922, 15.152], [-14.165, 2.911, 15.1], [-3.841, 3.942, 16.241], [-11.822, 3.902, 16.291], [-0.177, 3.808, 15.974], [-8.485, 3.975, 16.334], [-14.633, 6.741, 18.163], [-12.81, 4.592, 17.801], [-11.859, 7.993, 17.593], [-18.022, 5.966, 17.379], [-16.152, 3.626, 17.768], [-20.751, 4.86, 17.799], [-19.678, 2.736, 17.643], [-23.717, 4.764, 17.875], [-22.166, 7.308, 18.27], [-26.32, 4.952, 17.039], [-24.727, 8.159, 17.602], [-13.989, 8.497, 20.231], [-12.582, 5.908, 20.303], [-11.054, 3.271, 20.31], [-17.002, 7.565, 20.126], [-15.595, 5.094, 20.351], [-19.91, 6.956, 20.203], [-18.476, 4.408, 20.241], [-22.994, 6.394, 20.528], [-21.476, 3.86, 20.346], [-25.834, 6.244, 19.995], [-24.336, 3.452, 20.422], [-15.022, 6.706, 22.784], [-13.555, 4.131, 22.784], [-12.087, 7.22, 22.784], [-17.957, 6.191, 22.784], [-16.49, 3.616, 22.784], [-20.892, 5.676, 22.784], [-19.425, 3.101, 22.784], [-23.827, 5.161, 22.784], [-22.36, 8.25, 22.784], [-26.762, 4.646, 22.784], [-25.295, 7.736, 22.784], [-14.288, 8.25, 25.24], [-12.821, 5.676, 25.24], [-11.353, 3.101, 25.24], [-17.224, 7.736, 25.24], [-15.756, 5.161, 25.24], [-20.159, 7.221, 25.24], [-18.691, 4.646, 25.24], [-23.094, 6.706, 25.24], [-21.626, 4.131, 25.24], [-26.029, 6.191, 25.24], [-24.561, 3.616, 25.24]]}, "structure_relaxed_by_DFT": {"cell_angstrom": [[0.0, 5.665, 0.0], [-16.143, 0.0, 0.0], [0.0, 0.0, 30.74]], "elements": ["O", "O", "O", "O", "La", "La", "O", "O", "Sc", "Sc", "Sc", "Sc", "O", "O", "La", "La", "O", "O", "O", "O", "O", "O", "O", "O", "La", "La", "O", "O", "Sc", "Sc", "Sc", "Sc", "O", "O", "La", "La", "O", "O", "O", "O", "O", "O", "O", "O", "La", "La", "O", "O", "Sc", "Sc", "Sc", "Sc", "O", "O", "La", "La", "O", "O", "O", "O", "O", "O", "O", "O", "La", "La", "O", "O", "Sc", "Sc", "Sc", "Sc", "O", "O", "La", "La", "O", "O", "O", "O", "Li", "Li", "Li", "Li", "Li", "Li", "Li", "Li", "Li", "Li", "Li", "Li", "Li", "Li", "Li", "Li", "Li", "Li", "Li", "Li", "Li", "Li", "Li", "Li", "Li", "Li", "Li", "Li", "Li", "Li", "Li", "Li", "Li", "Li", "Li", "Li", "Li", "Li", "Li", "Li", "Li", "Li", "Li", "Li"], "positions_angstrom": [[-4.155, 0.891, 5.501], [-12.227, 0.891, 5.501], [-7.952, 0.891, 5.5], [-16.024, 0.891, 5.5], [-2.018, 0.109, 6.211], [-10.09, 0.109, 6.211], [-6.054, 3.338, 6.114], [-14.126, 3.338, 6.114], [-16.042, 2.668, 6.434], [-7.97, 2.668, 6.434], [-4.138, 2.668, 6.433], [-12.209, 2.668, 6.433], [-2.018, 2.457, 6.499], [-10.09, 2.457, 6.499], [-6.055, 5.635, 6.536], [-14.126, 5.635, 6.536], [-3.653, 4.466, 7.526], [-11.725, 4.466, 7.526], [-0.382, 4.466, 7.526], [-8.454, 4.466, 7.526], [-4.447, 1.719, 8.154], [-12.518, 1.719, 8.154], [-7.659, 1.718, 8.153], [-15.73, 1.718, 8.153], [-2.019, 2.933, 8.971], [-10.09, 2.933, 8.971], [-6.054, 5.099, 9.076], [-14.125, 5.099, 9.076], [-16.12, 5.636, 9.234], [-8.049, 5.636, 9.234], [-4.059, 5.636, 9.233], [-12.13, 5.636, 9.233], [-2.018, 0.529, 9.326], [-10.09, 0.529, 9.326], [-6.054, 2.774, 9.602], [-14.125, 2.774, 9.602], [-3.618, 3.99, 10.446], [-11.69, 3.99, 10.446], [-0.418, 3.99, 10.446], [-8.489, 3.99, 10.446], [-4.416, 1.146, 11.001], [-12.5, 1.137, 10.988], [-7.674, 1.139, 11.0], [-15.765, 1.151, 10.982], [-2.018, 5.613, 11.826], [-10.086, 5.596, 11.845], [-6.048, 3.358, 12.023], [-14.125, 3.345, 12.023], [-0.027, 2.825, 12.18], [-8.081, 2.819, 12.181], [-4.011, 2.826, 12.193], [-12.089, 2.811, 12.169], [-2.019, 2.277, 12.374], [-10.084, 2.269, 12.331], [-6.043, 0.059, 12.415], [-14.146, 0.055, 12.383], [-3.593, 4.544, 13.328], [-11.667, 4.501, 13.317], [-0.419, 4.569, 13.267], [-8.496, 4.523, 13.322], [-4.412, 1.712, 13.947], [-12.454, 1.701, 13.926], [-7.719, 1.726, 13.952], [-15.759, 1.692, 13.911], [-2.006, 2.875, 14.848], [-10.099, 2.827, 14.783], [-6.061, 5.176, 14.766], [-14.111, 5.169, 14.73], [-0.024, 5.586, 15.015], [-8.114, 5.618, 15.019], [-3.98, 5.62, 15.038], [-12.076, 5.6, 14.996], [-1.989, 0.523, 15.35], [-10.102, 0.493, 15.205], [-6.026, 2.89, 15.287], [-14.154, 2.882, 15.229], [-3.874, 3.934, 16.195], [-11.799, 3.925, 16.24], [-0.185, 3.82, 15.955], [-8.444, 4.002, 16.281], [-14.715, 6.627, 18.165], [-12.648, 4.755, 17.767], [-11.867, 8.032, 17.643], [-18.021, 6.049, 17.323], [-16.226, 3.634, 17.772], [-20.689, 4.975, 17.759], [-19.703, 2.769, 17.671], [-23.725, 4.92, 17.829], [-22.153, 7.293, 18.34], [-26.26, 5.056, 16.959], [-24.693, 8.258, 17.652], [-13.984, 8.526, 20.151], [-12.658, 5.851, 20.333], [-11.032, 3.247, 20.304], [-17.045, 7.561, 20.058], [-15.653, 5.07, 20.361], [-19.939, 6.964, 20.193], [-18.507, 4.421, 20.206], [-23.074, 6.422, 20.561], [-21.501, 3.918, 20.294], [-25.895, 6.215, 19.866], [-24.298, 3.495, 20.399], [-15.018, 6.703, 22.765], [-13.551, 4.128, 22.765], [-12.083, 7.218, 22.765], [-17.953, 6.188, 22.765], [-16.486, 3.613, 22.765], [-20.888, 5.673, 22.765], [-19.421, 3.098, 22.765], [-23.824, 5.158, 22.765], [-22.356, 8.248, 22.765], [-26.758, 4.643, 22.765], [-25.291, 7.733, 22.765], [-14.285, 8.248, 25.222], [-12.817, 5.673, 25.222], [-11.35, 3.098, 25.222], [-17.22, 7.733, 25.222], [-15.752, 5.158, 25.222], [-20.155, 7.218, 25.222], [-18.687, 4.643, 25.222], [-23.09, 6.703, 25.222], [-21.622, 4.128, 25.222], [-26.025, 6.188, 25.222], [-24.557, 3.613, 25.222]]}, "work_of_adhesion_is_capped": "The calculated work to part is larger than the metal's own work of cohesion, so the work of adhesion is the latter. The work to part is the interface's, and a margin of under about 0.1 J/m² doesn't settle which would break first.", "notes_on_the_results": {"warnings": ["The first layer's atoms have moved sideways against one another by 0.6 Å in rms, so that layer has turned or rearranged under the rest of the film, and the results are for that structure. In PET-MAD this placing takes 1.05 J/m² to part, against a median of 1.01 for all 16.", "The ceramic's top, from which the height is taken, is at its highest O, and 0.36 Å above the bare face's. Of the atoms in its outer 1 Å, 3 of 6 O have risen by 0.28 to 0.36 Å. The rest have kept their heights within 0.1 Å."]}, "run_times": ["search of a film's placings with PET-MAD (124 atoms): 87 s on 16 vCPUs (Intel Xeon).", "r²SCAN+rVV10 relaxation of a slab, 5 runs (44 to 124 atoms): 20 to 701 s each on 16 vCPUs (AMD EPYC).", "r²SCAN+rVV10 levels of a slab (124 atoms): 87 s on 16 vCPUs (AMD EPYC)."]}